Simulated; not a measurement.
{"material": "amorphous SiO₂/largely crystalline HfO₂ with an oxide layer of 50% Mg and 50% Th", "family": "dipole layers between amorphous silica and largely crystalline hafnia", "design": {"dopant": "Th", "codopant": "Mg", "share": 50}, "added_cations_1e14_per_cm2": {"Mg": 3.63, "Th": 3.63}, "method": "Learned potentials made this structure. NEP89 quenched the two films, and PET-MAD relaxed them, and then, with every mass set to 25 u, melted the middle of the stack at 5000 K, held it at 3200 K for 4.5 ps, cooled it to 1400 K in 9 ps and then to 100 K, and relaxed it. r²SCAN at 500 eV (PAW, Γ point, dipole correction) then relaxed it for up to 12 steps, towards 0.12 eV/Å. Atoms tagged 0 stayed where the potentials put them, and those tagged 2 moved as one body. The undoped stacks' and crystalline oxides' values were calculated beforehand in the DFT code, with the same PAW files. A threshold shift is the vacuum step of a blank, which is the same stack with a layer of HfO₂, less this stack's.", "check_against_measurements": "This method missed its check: for six elements, differences between mean shifts were 0.32 V off, where 0.25 was allowed and predicting no change gives 0.44. That supports a large change's direction, and not its size. The other quantities are unchecked. No measured shift was compared for Th.", "limits": "There is no silicon channel, gate metal or fixed charge, and the layer was put at the interface by hand. The potentials have no explicit long-range electrostatics. PET-MAD's energies favour large dipoles more than r²SCAN's do, so it probably exaggerates differences between layers. The slab's free faces can set its gap. The melt's height is fixed by an assumed volume for each oxide, which the added thickness mostly repeats.", "note": "This is one small glass. Its step scatters from glass to glass by 0.6 to 1.2 V, depending on the layer, so only the mean of many is a prediction. A state's shares are as the DFT code divides it among the atoms, and another division would give other shares.", "zero_of_the_shifts": "The blank only adds HfO₂ to HfO₂, which should shift nothing, yet its vacuum step lies 0.26 ± 0.05 V from that of the stack with no layer, for an unknown cause. So the zero of these shifts is unsure by about that much, and those from the blank were mostly more negative than the measured ones.", "threshold_shift_of_all_cells_V": {"mean": -0.279, "standard_error": 0.066, "cells": 128, "mean_from_the_stack_with_no_layer": -0.014}, "r2SCAN": {"vacuum_step_hafnia_less_silica_eV": -0.742, "slab_gap_eV": 3.903, "highest_filled_state_shares": {"O": 0.95, "Si": 0.04, "Hf": 0.0, "Mg": 0.01, "Th": 0.0}, "lowest_empty_state_shares": {"O": 0.48, "Si": 0.04, "Hf": 0.09, "Mg": 0.03, "Th": 0.36}, "threshold_shift_V": -0.054, "largest_force_left_eV_per_angstrom": 0.109, "dopants": {"Mg": {"effective_coordination_number": 4.37, "oxygen_bond_angstrom": 2.058, "share_of_its_oxygens_on_Si": 0.71, "share_of_its_oxygens_on_Hf": 0.35}, "Th": {"effective_coordination_number": 5.14, "oxygen_bond_angstrom": 2.322, "share_of_its_oxygens_on_Si": 0.28, "share_of_its_oxygens_on_Hf": 0.67}}, "Si_O_Si_bridges": 42, "oxygens_on_one_Si": 13, "O_O_bonds": 0}, "structure_from_the_learned_potentials": {"cell_angstrom": [10.5, 10.5, 29.0], "elements": "O Si O O Si O O O Si O O O Si Si O O Si O O Si Si Si O O O O O O O Si Si O O Si O Si Si O Si O O O O O O O Si O O Si O Si O Si O Si O O O Si O O O Si O O Si Si O O O O O O Hf O O Hf O Hf O Hf O O Hf O O O O O O Hf O O Hf Hf O O Hf O Hf O O O O O O Hf Hf Hf O Hf O Hf Hf O Hf O O O O Hf O O O Hf Hf O O Hf O O O Hf O O Hf O O O Hf O O O Mg O Mg O O O O O O O O Th Mg Mg Th Th O O O Th", "tags": "11101001111001111000000001101101110011010000100011111010011010010000101122212222121121212211212111112211211111222112112211221221122212111222122111111111111111111111", "positions_angstrom": [[3.533, 8.365, 12.454], [7.555, 7.448, 12.16], [5.369, 5.513, 9.723], [5.727, 4.44, 7.426], [4.957, 9.199, 12.89], [9.86, 3.636, 6.026], [4.069, 10.345, 7.765], [8.859, 3.62, 11.646], [2.432, 7.646, 16.524], [6.947, 3.772, 9.792], [7.319, 5.788, 12.084], [3.89, 1.062, 5.422], [5.192, 7.603, 6.21], [5.565, 1.433, 11.24], [0.926, 5.106, 10.35], [3.146, 5.814, 9.003], [1.654, 6.186, 9.348], [2.062, 2.992, 5.775], [9.553, 6.292, 6.184], [6.739, 4.906, 8.584], [4.602, 10.347, 6.22], [10.162, 10.208, 6.652], [0.714, 2.523, 7.963], [4.682, 3.587, 5.338], [3.867, 2.398, 7.681], [8.577, 2.388, 16.459], [1.798, 6.527, 17.632], [0.279, 1.008, 5.855], [8.917, 2.18, 9.4], [7.859, 8.004, 9.099], [3.622, 2.554, 6.061], [1.675, 7.537, 10.272], [2.044, 1.387, 12.49], [8.157, 4.586, 12.848], [6.201, 0.14, 6.387], [4.479, 6.776, 9.054], [2.905, 8.38, 10.89], [0.557, 1.446, 10.469], [4.22, 1.172, 8.707], [3.088, 1.427, 9.862], [7.399, 4.626, 5.45], [4.439, 8.884, 5.512], [8.222, 4.952, 7.897], [5.248, 6.187, 5.416], [5.548, 1.281, 9.606], [1.017, 6.368, 7.892], [5.783, 4.693, 5.834], [9.318, 7.638, 8.52], [1.066, 6.465, 12.78], [1.614, 5.248, 11.837], [2.206, 9.817, 10.839], [2.058, 0.89, 10.966], [1.232, 2.835, 15.269], [8.778, 4.847, 6.351], [6.856, 6.813, 8.677], [7.301, 9.563, 6.89], [8.658, 9.953, 6.111], [3.156, 5.681, 11.695], [4.021, 7.33, 16.15], [10.303, 7.266, 7.276], [8.756, 7.625, 13.183], [10.142, 0.188, 8.206], [4.367, 7.405, 7.581], [7.972, 2.804, 10.522], [7.586, 9.566, 8.493], [0.325, 8.695, 6.622], [10.347, 1.604, 8.974], [0.586, 2.57, 6.347], [7.19, 1.704, 11.481], [6.732, 8.081, 6.488], [7.881, 8.11, 10.72], [4.255, 8.06, 10.048], [8.815, 9.443, 21.647], [5.315, 6.72, 21.846], [1.816, 8.194, 23.232], [5.486, 5.352, 17.878], [3.557, 1.799, 23.656], [0.062, 0.358, 22.126], [5.308, 4.191, 21.65], [0.062, 5.607, 22.133], [10.181, 5.65, 15.92], [5.317, 8.194, 23.237], [7.238, 10.186, 15.542], [3.373, 4.216, 15.998], [7.063, 0.356, 22.133], [7.083, 3.849, 13.796], [7.061, 1.796, 23.661], [5.778, 2.654, 15.785], [0.065, 9.49, 23.599], [1.813, 6.72, 21.844], [6.783, 7.467, 16.521], [7.167, 6.456, 18.421], [1.812, 1.47, 21.84], [4.807, 9.703, 14.369], [8.809, 2.943, 23.237], [10.224, 5.648, 17.988], [3.64, 0.256, 19.942], [0.622, 8.415, 19.504], [9.935, 3.597, 15.508], [9.418, 4.975, 13.767], [1.81, 2.942, 23.234], [7.068, 9.49, 23.61], [9.845, 8.511, 15.412], [4.345, 5.004, 13.729], [3.565, 7.05, 23.656], [1.477, 1.206, 18.108], [0.298, 3.72, 17.544], [5.132, 4.215, 19.529], [10.297, 6.902, 14.318], [4.977, 1.688, 17.348], [0.062, 1.795, 23.657], [3.563, 5.607, 22.131], [8.814, 6.721, 21.845], [2.098, 6.892, 19.627], [1.875, 10.063, 19.078], [8.812, 1.473, 21.844], [2.116, 2.817, 17.219], [10.308, 0.286, 19.966], [3.567, 9.492, 23.608], [0.066, 7.048, 23.66], [9.043, 7.487, 18.117], [9.125, 9.069, 19.606], [5.32, 9.441, 21.651], [5.313, 1.469, 21.847], [6.751, 5.4, 20.062], [8.816, 8.194, 23.234], [7.062, 5.606, 22.134], [3.61, 8.231, 19.455], [6.966, 8.243, 19.435], [3.562, 0.356, 22.13], [7.053, 4.238, 23.611], [1.819, 9.441, 21.647], [0.375, 5.744, 19.884], [5.309, 2.944, 23.236], [7.231, 0.324, 19.983], [8.402, 4.926, 18.021], [5.236, 9.409, 19.561], [8.804, 4.193, 21.653], [7.067, 7.046, 23.662], [1.81, 4.191, 21.65], [8.344, 8.841, 16.494], [0.055, 4.238, 23.607], [3.558, 4.241, 23.608], [2.229, 9.071, 17.277], [4.876, 4.742, 11.529], [4.788, 2.671, 11.96], [0.161, 2.476, 12.413], [6.381, 2.616, 18.702], [5.298, 10.203, 17.666], [1.771, 7.363, 15.054], [3.808, 2.962, 18.438], [3.548, 5.468, 20.003], [3.386, 1.584, 16.099], [9.447, 2.227, 13.946], [6.135, 8.08, 12.682], [7.419, 1.613, 14.547], [5.283, 8.939, 16.065], [2.982, 6.728, 13.541], [8.493, 1.825, 18.868], [3.201, 2.822, 14.059], [8.798, 10.203, 17.939], [5.182, 10.497, 11.906], [1.484, 3.879, 12.683], [5.272, 5.248, 15.675]]}, "structure_after_r2SCAN": {"cell_angstrom": [10.5, 10.5, 29.0], "elements": "O Si O O Si O O O Si O O O Si Si O O Si O O Si Si Si O O O O O O O Si Si O O Si O Si Si O Si O O O O O O O Si O O Si O Si O Si O Si O O O Si O O O Si O O Si Si O O O O O O Hf O O Hf O Hf O Hf O O Hf O O O O O O Hf O O Hf Hf O O Hf O Hf O O O O O O Hf Hf Hf O Hf O Hf Hf O Hf O O O O Hf O O O Hf Hf O O Hf O O O Hf O O Hf O O O Hf O O O Mg O Mg O O O O O O O O Th Mg Mg Th Th O O O Th", "tags": "11101001111001111000000001101101110011010000100011111010011010010000101122212222121121212211212111112211211111222112112211221221122212111222122111111111111111111111", "positions_angstrom": [[3.637, 8.36, 12.426], [7.676, 7.465, 12.172], [5.386, 5.507, 9.697], [5.727, 4.44, 7.426], [5.061, 9.202, 12.814], [9.86, 3.636, 6.026], [4.069, 10.345, 7.765], [8.937, 3.637, 11.606], [2.761, 7.595, 16.33], [6.965, 3.791, 9.818], [7.451, 5.813, 12.068], [3.89, 1.062, 5.422], [5.192, 7.603, 6.21], [5.663, 1.38, 11.166], [0.997, 5.062, 10.32], [3.17, 5.793, 8.945], [1.688, 6.163, 9.32], [2.062, 2.992, 5.775], [9.553, 6.292, 6.184], [6.739, 4.906, 8.584], [4.602, 10.347, 6.22], [10.162, 10.208, 6.652], [0.714, 2.523, 7.963], [4.682, 3.587, 5.338], [3.867, 2.398, 7.681], [8.788, 2.258, 16.35], [2.166, 6.458, 17.44], [0.279, 1.008, 5.855], [8.924, 2.203, 9.357], [7.868, 8.014, 9.109], [3.622, 2.554, 6.061], [1.724, 7.519, 10.231], [2.086, 1.356, 12.465], [8.281, 4.609, 12.819], [6.201, 0.14, 6.387], [4.479, 6.776, 9.054], [2.94, 8.359, 10.884], [0.576, 1.427, 10.454], [4.22, 1.172, 8.707], [3.109, 1.395, 9.867], [7.399, 4.626, 5.45], [4.439, 8.884, 5.512], [8.222, 4.952, 7.897], [5.248, 6.187, 5.416], [5.591, 1.304, 9.536], [1.017, 6.368, 7.892], [5.783, 4.693, 5.834], [9.318, 7.638, 8.52], [1.203, 6.469, 12.669], [1.736, 5.219, 11.779], [2.204, 9.776, 10.851], [2.072, 0.847, 10.953], [1.423, 2.766, 15.232], [8.778, 4.847, 6.351], [6.871, 6.824, 8.688], [7.301, 9.563, 6.89], [8.658, 9.953, 6.111], [3.267, 5.671, 11.598], [4.331, 7.273, 15.867], [10.303, 7.266, 7.276], [8.89, 7.644, 13.179], [10.142, 0.188, 8.206], [4.367, 7.405, 7.581], [8.023, 2.831, 10.507], [7.586, 9.566, 8.493], [0.325, 8.695, 6.622], [10.347, 1.604, 8.974], [0.586, 2.57, 6.347], [7.278, 1.68, 11.436], [6.732, 8.081, 6.488], [7.934, 8.144, 10.727], [4.286, 8.065, 10.031], [9.224, 9.362, 21.429], [5.725, 6.639, 21.628], [2.225, 8.113, 23.014], [5.812, 5.282, 17.678], [3.966, 1.717, 23.437], [0.471, 0.276, 21.907], [5.718, 4.109, 21.431], [0.471, 5.525, 21.914], [10.677, 5.554, 15.764], [5.727, 8.112, 23.018], [7.505, 10.054, 15.294], [3.631, 4.132, 15.857], [7.472, 0.275, 21.915], [7.215, 3.846, 13.756], [7.47, 1.714, 23.443], [5.997, 2.512, 15.656], [0.475, 9.408, 23.381], [2.222, 6.638, 21.626], [7.101, 7.402, 16.318], [7.498, 6.383, 18.176], [2.221, 1.389, 21.622], [4.964, 9.842, 14.248], [9.219, 2.861, 23.018], [10.568, 5.627, 17.804], [4.048, 0.2, 19.704], [0.989, 8.314, 19.302], [10.14, 3.545, 15.466], [9.521, 4.996, 13.759], [2.219, 2.86, 23.015], [7.478, 9.408, 23.391], [10.174, 8.493, 15.315], [4.527, 4.92, 13.568], [3.974, 6.969, 23.437], [1.811, 1.139, 18.006], [0.498, 3.604, 17.508], [5.514, 4.131, 19.33], [10.527, 6.875, 14.231], [5.219, 1.592, 17.26], [0.471, 1.714, 23.439], [3.972, 5.525, 21.912], [9.224, 6.639, 21.627], [2.485, 6.802, 19.433], [2.238, 9.972, 18.922], [9.221, 1.392, 21.625], [2.374, 2.775, 17.158], [10.711, 0.176, 19.771], [3.977, 9.411, 23.389], [0.476, 6.966, 23.442], [9.394, 7.417, 17.941], [9.5, 9.001, 19.403], [5.73, 9.359, 21.432], [5.722, 1.388, 21.629], [7.182, 5.3, 19.823], [9.226, 8.112, 23.015], [7.472, 5.524, 21.916], [3.987, 8.153, 19.271], [7.327, 8.168, 19.208], [3.972, 0.275, 21.912], [7.462, 4.157, 23.392], [2.228, 9.36, 21.428], [0.747, 5.656, 19.686], [5.719, 2.863, 23.017], [7.625, 0.243, 19.783], [8.721, 4.911, 17.569], [5.612, 9.316, 19.352], [9.213, 4.111, 21.434], [7.476, 6.965, 23.443], [2.219, 4.11, 21.432], [8.632, 8.808, 16.328], [0.464, 4.157, 23.388], [3.968, 4.16, 23.389], [2.601, 9.007, 17.113], [4.959, 4.682, 11.49], [4.88, 2.583, 11.917], [0.301, 2.483, 12.352], [6.681, 2.525, 18.523], [5.656, 10.121, 17.466], [2.024, 7.341, 14.904], [4.093, 2.931, 18.324], [3.945, 5.405, 19.801], [3.613, 1.526, 16.03], [9.622, 2.256, 13.87], [6.24, 8.064, 12.721], [7.606, 1.557, 14.414], [5.617, 8.903, 15.827], [3.207, 6.639, 13.455], [8.856, 1.765, 18.664], [3.358, 2.723, 14.008], [9.152, 10.148, 17.744], [5.29, 10.406, 11.728], [1.624, 3.873, 12.653], [5.549, 5.146, 15.485]]}, "run_times": ["melt and quench of 2 cells with the learned potential PET-MAD, 64 runs (164 atoms): 2,047 to 6,307 s each on 4 vCPUs (AMD EPYC, Intel Xeon).", "r²SCAN relaxation, 128 runs (164 atoms): 174 to 1,179 s each on 16 vCPUs (AMD EPYC, Intel Xeon).", "HSE06 single point, 4 runs (164 atoms): 700 to 747 s each on 16 vCPUs (AMD EPYC)."]}